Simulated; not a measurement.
{"formula": "ScAsO4", "space_group": "I4_1/amd", "property": "surface energy and band edges", "of": {"face": "(1 0 0)", "termination": "O, with ScAsO2 at 1.26 Å beneath it as cut"}, "method": {"name": "r²SCAN on a slab, with HSE06 for the band edges that are marked so", "program": "dft", "known_error": "In our tests on ten faces, ionisation energies were on average 0.4 eV off in HSE06 and 0.8 in r²SCAN, and up to 1.1 and 1.7 too low (MgO), and seven faces' affinities 0.3 and 0.4 eV off on average, and up to 0.9 and 1.2; the surface energy is untested."}, "notes": ["The band edges are the crystal's own, and leave out the face's states in the gap.", "The cut breaks 9.7 Sc–O (2.15 Å) bonds per nm², for the two new faces together.", "The slab is bare and stoichiometric. A learned potential (PET-OMat) chose its cut and starting positions, from which r²SCAN relaxed it, with its middle held. A reconstruction may have been missed.", "The remaining notes are on the crystal's structure and ground state.", "The gap in r²SCAN is typically 20 to 30% too narrow, by our tests."], "structure": {"origin_choice": 2, "cell": {"a": 6.725, "c": 6.119}, "sites": [["Sc", "4a", 0, 0.75, 0.125], ["As", "4b", 0, 0.25, 0.375], ["O", "16h", 0, 0.0631, 0.1918]], "relaxed_in": "r²SCAN", "starting_structure": "a calculated one from the Materials Project", "slab": {"atoms": 72, "thickness_A": 20.2, "surface_cell": {"a": 6.12, "b": 6.73, "gamma": 90.0}}}, "values": {"surface_energy_J_per_m2": 0.69, "ionisation_energy_eV": 8.39, "electron_affinity_eV": 3.68, "ionisation_energy_hse06_eV": 9.26, "electron_affinity_hse06_eV": 3.25, "gap_at_face_eV": 4.34, "filled_surface_states_above_valence_top_eV": 0.36, "tensile_surface_stress_averaged_over_directions_N_per_m": 2.1, "outer_atoms_move_out_from_slab_middle_A": {"O": -0.02}}, "ground_state": {"method": "r²SCAN", "program": "dft", "energy_above_hull_meV_per_atom": 0, "magnetic_order": "none"}, "run_times": {"this_property": ["The learned potential PET-OMat, first guess at the structure, which DFT may not use (12 atoms): 13 s on 4 vCPUs (AMD EPYC).", "The learned potential PET-OMat, screening and relaxations of candidate slabs, 3 runs (at most 128 atoms): from 92 s (1 face) to 6.9 min (13 faces) on 16 vCPUs (AMD EPYC), summing to 10 min.", "r²SCAN relaxation in a fixed cell (48 atoms, 9 k-points, cell with vacuum, 5 steps): 34 s on 4 vCPUs (Intel Xeon Platinum 8488C).", "r²SCAN relaxation in a fixed cell, 5 runs (9 k-points, cell with vacuum): from 11 s (36 atoms, 6 steps) to 21 s (72 atoms, 4 steps) on 16 vCPUs (AMD EPYC), summing to 81 s.", "r²SCAN single point, 7 runs: from 6 s (12 atoms, 96 k-points) to 41 s (48 atoms, 12 k-points, cell with vacuum) on 4 vCPUs, summing to 2.1 min.", "r²SCAN single point, 5 runs (cell with vacuum): from 9 s (36 atoms, 16 k-points) to 33 s (60 atoms, 16 k-points) on 16 vCPUs (AMD EPYC), summing to 87 s.", "r²SCAN single point with band energies, 3 runs (cell with vacuum): from 32 s (60 atoms, 16 k-points, bands at 24 k-points) to 52 s (60 atoms, 16 k-points, bands at 38 k-points) on 16 vCPUs (AMD EPYC), summing to 2.1 min.", "r²SCAN single point with band energies, 2 runs (12 atoms, bands at 1 k-point): 6 s (32 k-points) and 6 s (45 k-points) on 4 vCPUs (AMD EPYC).", "HSE06 single point with band energies (12 atoms, 32 k-points, bands at 1 k-point): 16 s on 16 vCPUs (Intel Xeon).", "HSE06 single point, 3 runs (cell with vacuum): from 3.5 min to 4.0 min (both of those: 36 atoms, 9 k-points) on 16 vCPUs (AMD EPYC), summing to 11 min.", "Together these used 7.4 vCPU-hours.", "These runs were for 3 cuts of its faces together."]}}